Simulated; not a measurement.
{"formula": "MoPd4Cu", "space_group": "Pmmm", "property": "electric field gradients and quadrupole couplings", "method": {"name": "r²SCAN", "program": "our DFT code", "known_error": "In our tests on 74 crystals, 83 quadrupole couplings of various elements lay typically 10% from the measured ones, and within 25% four times in five, though small ones can be far off."}, "notes": ["The gradients are for atoms at rest. Vzz is the tensor's principal value of largest size. A coupling is the size of eQVzz/h, for the isotope's tabulated quadrupole moment Q (Stone, IAEA, INDC(NDS)-0833, 2021). A site's number counts its element's sites in the structure's order."], "caution": "Some of these results are doubtful; see the notes after them.", "structure": {"cell": {"a": 2.738, "b": 3.916, "c": 8.063}, "sites": [["Mo", "1a", 0, 0, 0], ["Pd", "2q", 0, 0, 0.3345], ["Pd", "2t", 0.5, 0.5, 0.167], ["Cu", "1h", 0.5, 0.5, 0.5]], "relaxed_in": "r²SCAN", "starting_structure": "a calculated one from the Alexandria database"}, "values": {"sites": {"Mo": {"Vzz_1e21_V_per_m2": 4.33, "asymmetry": 0.2, "isotope": "95Mo", "quadrupole_coupling_size_MHz": 2.3, "highest_NQR_line_MHz": 0.685}, "Pd1": {"Vzz_1e21_V_per_m2": 6.88, "asymmetry": 0.29, "isotope": "105Pd", "quadrupole_coupling_size_MHz": 110, "highest_NQR_line_MHz": 32.4}, "Pd2": {"Vzz_1e21_V_per_m2": 4.01, "asymmetry": 0.41, "isotope": "105Pd", "quadrupole_coupling_size_MHz": 64.0, "highest_NQR_line_MHz": 18.6}, "Cu": {"Vzz_1e21_V_per_m2": 0.94, "asymmetry": 0.78, "Vzz_axis": "along a (towards a neighbouring Cu)", "isotope": "63Cu", "quadrupole_coupling_size_MHz": 5.0, "highest_NQR_line_MHz": 2.74}}}, "ground_state": {"method": "r²SCAN", "program": "our DFT code", "energy_above_hull_meV_per_atom": 22, "magnetic_order": "none"}, "notes_on_the_results": {"notes": ["By Löwdin's projections, Cu's d orbitals hold 9.77 electrons, and dxy + dx²−y² − (dxz + dyz)/2 − dz² is −0.02, with z along the axis of Vzz. These counts move charge from anions to cations, so they compare only between sites with like neighbours, and to about 0.03 electron. A positive imbalance makes Vzz more positive, but uneven p orbitals, which aren't counted, often outweigh it.", "The gradient at Pd1 and Pd2 is what is left of large parts that cancel. In our repeats of gradients over 0.3 × 10²¹ V/m² that passed our other checks, our DFT code's and VASP's sizes differed by over a quarter at 3 of 36 sites of Pd and 12 of 55 of Pt.", "At Mo, Pd1 and Pd2, a coarser mesh of k-points may change the gradient by up to a quarter, or by 0.04 × 10²¹ V/m² where it is small."]}, "run_times": {"this_property": ["Our DFT code, r²SCAN single point with electric field gradients (6 atoms, 4,410 k-points): 21 s on 16 vCPUs (AMD EPYC).", "Our DFT code, r²SCAN single point with electric field gradients (6 atoms, 2,160 k-points): 39 s on 4 vCPUs (AMD EPYC).", "Our DFT code, r²SCAN single point (6 atoms, 1,050 k-points): 35 s on 4 vCPUs (AMD EPYC).", "Together these used 11 vCPU-minutes."]}}